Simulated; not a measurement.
{"fragment": "SiH2I2", "formula": "SiH2I2", "covered_by": "Cl*, 6 in the cell, or 5.7 a nm²", "face": "δ-Ni₂Si(100)", "about": "Part of a network of reactions for the thermal atomic layer deposition of Ni2Si on itself. The slab was cut from the crystal at rev-vdW-DF2's lattice (a = 5.016, b = 3.715, c = 7.040 Å), and is 6.9 Å thick, with its lowest 44% of atoms held and Ni outermost. In rev-vdW-DF2 it had the lowest surface energy, by only 1 to 3%, of 57 endings of 9 low-index faces that aren't polar, each in its smallest cell, at chemical potentials midway between those of the film's equilibria with its two neighbouring solids. In rev-vdW-DF2's tests of this slab with Cl, CO and an adatom, a finer k-mesh than the energies' moved an energy of adsorption by up to 0.007 eV (0.5%), a wider cell (where the site was the same) by 0.009 eV (0.7%), and more held layers by 0.07 eV (5.0%), where the percentages are of those energies' mean size. The film is taken to be this form of the crystal, though it may grow in another, or be amorphous.", "method": "Plane-wave PAW DFT in our DFT code. rev-vdW-DF2 made the structures and vibrations, from starts that learned potentials proposed, and r²SCAN+rVV10, optB88-vdW and RPBE are single points on those structures. optB88-vdW is close kin to rev-vdW-DF2, so their agreement shows little. RPBE has no dispersion, so it binds large fragments too weakly, to the slab and to each other. A star marks what is adsorbed. Energies are electronic, with no zero-point energy unless they say so. PET-MAD ran with D3 dispersion. The slab is Ni48Si24, with its lowest 32 atoms held, in a cell of 1.05 nm² by 25 Å, with a dipole correction. Its k-mesh is 2×2 shifted for structures and 3×3 for energies, which are extrapolated from a Gaussian smearing of 0.2 eV. Each energy had a search for lower electronic states. rev-vdW-DF2's also tested for a magnet, and the other methods have spin only where it found one. In a bond or a structure the slab's atoms are marked (s) and the layer's (l), and z is from the slab's highest atom under the layer alone. Atoms count as bonded within 1.22 times the sum of their covalent radii plus 0.1 Å, and hollows of different stacking aren't told apart. Wavenumbers are with the slab held still, so by the reduced mass the stretch of a bond to one of its atoms is too low, by up to about half where that atom is much the lighter. The layer is held still too, so the stretch of a heavy atom's bond to one of its light atoms can be several times too low. The layer's copies are spectators, and whatever the equation names is added to them. Every structure has that same count, which stay whole on the slab but are arranged anew, and its energy is taken against the layer alone, as its own search arranged it, which needn't be the lowest way. What is added can squeeze the spectators into the rest of a small cell, which can cost more than on a wide face at this coverage. Only a metal atom that is added, bare or in a complex, may bond to spectators, and not if one of its ligands is their like. Any other bond to one counts as another species, and so as another step. Whether such a layer would form, or last at a process's temperature, isn't tested here.", "the_layer_alone_in_rev-vdW-DF2": {"copies_by_their_bonds": {"Cl to 2 Ni": 4, "Cl to 1 Ni and 1 Si": 2}}, "known_errors": ["Against 9 binding energies of H, O and small molecules on Ru, Rh and Ir, derived from measurements, the mean absolute error was 0.33 eV (29% of the mean size) in rev-vdW-DF2, 0.49 (43%) in r²SCAN+rVV10, 0.33 (29%) in optB88-vdW and 0.29 (25%) in RPBE. In rev-vdW-DF2, all of them were too strong. RPBE's error is mostly that of NH₃ and two alkanes, which it binds too weakly or not at all. In rev-vdW-DF2, 7 differences between them of over 0.2 eV (0.61 on average) were 25% off, and 100% had the right sign. So rev-vdW-DF2 missed our pass mark (0.2 eV and 25%, with differences under 50% off and 85% right in sign). Trends between faces are barely tested. No measured case had a halogen, a precursor or a large ligand, or was on Mo or a compound.", "That check is of clean faces. Among spectators only two values were checked, water's binding among O on Ru and CO's barrier to burning among O on Rh (with 0.44 of a layer, against the measured 0.5), and the mean absolute error was 0.18 eV (20% of the mean size) in rev-vdW-DF2, 0.33 (37%) in r²SCAN+rVV10, 0.18 (21%) in optB88-vdW and 0.27 (30%) in RPBE. These are too few for a pass.", "A lower arrangement may exist. A fragment that is no step's reactant has seldom had such a start.", "Of 161 random states and tops on covered faces, a search twice as long from another seed found one lower by over 0.1 eV for 29 (18%), by 1.12 eV at most, and only a higher one for 25. It found one for 1 of the 2 that had none.", "In 14 random cases with no spin in the narrower cells, VASP's r²SCAN+rVV10 gave the saddles' heights over their two ends within 0.008 eV of this program's on average (1.0% of their mean size), and 0.04 eV at worst."], "search": "The learned potential PET-MAD relaxed 56 starts, and then 32 changes to the lowest. The starts brought the free molecule down onto the layer or into a hole in it, or took its poses from the clean face, so a lower form may lie behind a barrier. Some were set aside, as it broke up (17 starts). Another learned potential relaxed the lowest again. DFT relaxed 6 of the proposed structures.", "reaction": "SiH2I2(g) → SiH2I2*", "its_energy_eV": {"covered": {"rev-vdW-DF2": -1.44, "r²SCAN+rVV10": -1.65, "optB88-vdW": -1.49, "RPBE": 0.0, "range": "1.65 eV, 144% of their mean size (0.21 eV without RPBE)", "signs": "too near zero to tell"}, "clean": {"rev-vdW-DF2": -2.64, "r²SCAN+rVV10": -2.85, "optB88-vdW": -2.52, "RPBE": -1.35}}, "rise_from_the_clean_face_eV": {"rev-vdW-DF2": 1.19, "r²SCAN+rVV10": 1.2, "optB88-vdW": 1.03, "RPBE": 1.35, "range": "0.32 eV, 27% of their mean size (0.17 eV without RPBE)", "signs": "agree"}, "entrance": "PET-MAD pressed the molecule through the layer onto the slab and lifted it off in several ways, and DFT relaxed only the highest point of the lowest one or two, with the height of its centre held and springs that keep its bonds from stretching far, which can raise it. A point whose layer then moved by over 0.8 Å is passed over, so the easiest way in may be lower. It lay 1.8 Å from the slab, and at -0.91 eV against the free molecule in rev-vdW-DF2. So no clear barrier over the gas was seen, but the potential may hide one further in. The layer moved by up to 0.3 Å in that relaxation, so a point further in may lie higher.", "in_rev-vdW-DF2": {"bonded": "I to 1 Ni; Si to 1 Ni; H to 1 Ni", "bonded_on_the_clean_face": "I to 1 Ni; Si to 2 Ni; H to 1 Ni; I to 2 Ni", "bonds_to_the_slab_Å": {"I1–Ni(s)": [2.56], "Si2–Ni(s)": [2.23], "H4–Ni(s)": [1.51]}, "own_bonds_Å": {"I1–Si2": 2.69, "Si2–H3": 1.49, "Si2–H4": 1.82, "Si2–I5": 2.47}, "bader_charge_e": 0.19, "bader_charges_e": {"I1": -0.16, "Si2": 1.65, "H3": -0.6, "H4": -0.25, "I5": -0.44}, "work_function_eV": {"the_layer_alone": 5.86, "with_it": 5.75}, "wavenumbers_cm-1": "30 37 39 68 90 110 212 258 304 365 662 708 781 1808 2184", "to_the_nearest_spectators_Å": ["H3–Cl(l) 2.73", "H4–Cl(l) 3.05", "I1–Cl(l) 3.42"], "structure_Å": "I1 0.00 0.00 1.91; Si2 2.03 1.77 1.89; H3 3.03 0.84 2.47; H4 3.16 3.03 1.24; I5 1.35 3.21 3.78; Ni(s) -0.46 -0.56 -0.55; Ni(s) 2.55 2.63 -0.09; Cl(l) 4.28 -1.34 1.40; Cl(l) 5.15 5.35 1.16; Cl(l) -2.31 -2.52 2.05"}, "doubts": ["Some of these results are doubtful; see the notes after them."], "notes_on_the_results": {"doubts": ["In rev-vdW-DF2 2 of 6 starts of SiH2I2* didn't stay as they were. The lowest of those became SiHI2* + H*, 0.22 eV below the given state, which may be short-lived.", "On PET-MAD 17 of 56 starts of SiH2I2* broke up, so it may split where it reaches the slab, as most of those starts put it in a ready hole in the layer. Its state is only the lowest that stayed whole.", "In rev-vdW-DF2 2 of 5 starts of SiH2I2* on the clean face didn't stay as they were. The lowest of those became SiHI2* + H*, 0.02 eV below the given state, which may be short-lived.", "On PET-MAD 56 of 112 starts of SiH2I2* on the clean face broke up, so it may split as it lands. Its state is only the lowest that stayed whole."]}, "run_times": ["a search for a fragment's layers with the learned potential PET-MAD (86 atoms): 2,637 s on 16 vCPUs (AMD EPYC).", "anneals by molecular dynamics, and relaxations with a learned potential, and not DFT (78 atoms): 63 s on one shared H100.", "relaxations with a learned potential, and not DFT, 2 runs (78 to 83 atoms): 1 s each on one shared H100.", "rev-vdW-DF2 relaxation of a slab in our DFT code, 10 runs (78 to 83 atoms): 54 to 454 s each on 16 vCPUs (AMD EPYC, Intel Xeon).", "rev-vdW-DF2 single point on a slab in our DFT code, with a search for lower electronic states, 5 runs (78 to 83 atoms): 24 to 581 s each on 16 vCPUs (AMD EPYC, Intel Xeon).", "a search for a fragment's poses with the learned potential PET-MAD (77 atoms): 854 s on 16 vCPUs (Intel Xeon).", "a search for a fragment's poses among spectators with the learned potential PET-MAD (83 atoms): 624 s on 16 vCPUs (AMD EPYC).", "r²SCAN+rVV10 single point on a slab in our DFT code, with a search for lower electronic states, 3 runs (78 to 83 atoms): 133 to 227 s each on 16 vCPUs (AMD EPYC, Intel Xeon).", "optB88-vdW single point on a slab in our DFT code, with a search for lower electronic states, 3 runs (78 to 83 atoms): 53 to 68 s each on 16 vCPUs (AMD EPYC).", "RPBE single point on a slab in our DFT code, with a search for lower electronic states, 3 runs (78 to 83 atoms): 35 to 69 s each on 16 vCPUs (AMD EPYC, Intel Xeon).", "rev-vdW-DF2 force constants of an adsorbate by finite differences in our DFT code (83 atoms): 804 s on 16 vCPUs (Intel Xeon).", "rev-vdW-DF2 relaxation with a molecule's height held in our DFT code, with the learned potential PET-MAD choosing the steps (83 atoms): 246 s on 16 vCPUs (AMD EPYC)."]}